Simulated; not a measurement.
{"material": "amorphous SiO₂/largely crystalline HfO₂ with an oxide layer of Ra", "family": "dipole layers between amorphous silica and largely crystalline hafnia", "design": {"dopant": "Ra", "codopant": null, "share": 50}, "added_cations_1e14_per_cm2": {"Ra": 7.26}, "method": "Learned potentials made this structure. NEP89 quenched the two films, and PET-MAD relaxed them, and then, with every mass set to 25 u, melted the middle of the stack at 5000 K, held it at 3200 K for 4.5 ps, cooled it to 1400 K in 9 ps and then to 100 K, and relaxed it. r²SCAN at 500 eV (PAW, Γ point, dipole correction) then relaxed it for up to 12 steps, towards 0.12 eV/Å. Atoms tagged 0 stayed where the potentials put them, and those tagged 2 moved as one body. The undoped stacks' and crystalline oxides' values were calculated beforehand in the DFT code, with the same PAW files. A threshold shift is the vacuum step of a blank, which is the same stack with a layer of HfO₂, less this stack's.", "check_against_measurements": "This method missed its check: for six elements, differences between mean shifts were 0.32 V off, where 0.25 was allowed and predicting no change gives 0.44. That supports a large change's direction, and not its size. The other quantities are unchecked. No measured shift was compared for Ra.", "limits": "There is no silicon channel, gate metal or fixed charge, and the layer was put at the interface by hand. The potentials have no explicit long-range electrostatics. PET-MAD's energies favour large dipoles more than r²SCAN's do, so it probably exaggerates differences between layers. The slab's free faces can set its gap. The melt's height is fixed by an assumed volume for each oxide, which the added thickness mostly repeats.", "note": "This is one small glass. Its step scatters from glass to glass by 0.6 to 1.2 V, depending on the layer, so only the mean of many is a prediction. A state's shares are as the DFT code divides it among the atoms, and another division would give other shares.", "zero_of_the_shifts": "The blank only adds HfO₂ to HfO₂, which should shift nothing, yet its vacuum step lies 0.26 ± 0.05 V from that of the stack with no layer, for an unknown cause. So the zero of these shifts is unsure by about that much, and those from the blank were mostly more negative than the measured ones.", "threshold_shift_of_all_cells_V": {"mean": -1.057, "standard_error": 0.083, "cells": 127, "mean_from_the_stack_with_no_layer": -0.793}, "r2SCAN": {"vacuum_step_hafnia_less_silica_eV": -0.192, "slab_gap_eV": 3.806, "highest_filled_state_shares": {"O": 0.95, "Si": 0.0, "Hf": 0.05, "Ra": 0.0}, "lowest_empty_state_shares": {"O": 0.65, "Si": 0.15, "Hf": 0.02, "Ra": 0.18}, "threshold_shift_V": -1.379, "largest_force_left_eV_per_angstrom": 0.043, "dopants": {"Ra": {"effective_coordination_number": 5.66, "oxygen_bond_angstrom": 2.798, "share_of_its_oxygens_on_Si": 0.44, "share_of_its_oxygens_on_Hf": 0.62}}, "Si_O_Si_bridges": 43, "oxygens_on_one_Si": 9, "O_O_bonds": 0}, "structure_from_the_learned_potentials": {"cell_angstrom": [10.5, 10.5, 30.0], "elements": "O Si Si O O Si Si O O Si O O O O O O Si Si O O O O O Si O O O O O Si O O Si Si Si O O O O O Si O Si O O Si O Si O O O O O O Si Si Si O Si O Si O O O O O Si Si Si O O O O O O O Hf O O Hf Hf O Hf O Hf O O Hf O O O Hf O O Hf O Hf O O Hf O O O O Hf O O O Hf Hf O O O Hf O Hf O Hf O O O Hf O Hf O Hf O O O Hf O O Hf O O Hf O Hf O O O Hf O O Ra Ra O O O Ra Ra Ra O Ra O Ra O O O Ra", "tags": "0111011010010010000011001111000001011000110100110100011000110100110110001221211212112121121222211112112222122112222121112112211212111221221121221111111111111111", "positions_angstrom": [[3.617, 1.126, 7.4], [10.459, 7.021, 9.822], [6.685, 1.557, 11.032], [7.495, 0.892, 9.827], [2.63, 7.328, 5.573], [9.446, 8.099, 12.382], [3.55, 1.042, 11.278], [6.095, 4.151, 5.81], [8.385, 9.068, 13.004], [1.507, 3.139, 6.196], [9.418, 0.23, 6.027], [1.416, 7.862, 9.814], [2.141, 4.634, 5.957], [0.182, 6.115, 6.019], [6.224, 3.221, 10.313], [10.441, 2.784, 5.864], [6.279, 2.517, 6.0], [1.749, 6.162, 6.349], [7.219, 9.412, 6.878], [8.988, 1.961, 7.95], [2.823, 7.602, 12.879], [3.019, 9.985, 11.51], [2.459, 2.173, 5.299], [8.832, 9.543, 6.98], [8.261, 4.574, 11.266], [4.628, 9.352, 13.606], [9.095, 6.515, 12.781], [4.793, 8.069, 11.256], [9.32, 8.074, 6.583], [2.61, 7.685, 8.669], [4.846, 8.746, 6.34], [6.202, 2.205, 7.599], [6.778, 5.261, 6.8], [1.587, 7.682, 13.97], [9.443, 6.507, 6.955], [10.087, 1.233, 10.335], [7.428, 1.835, 12.369], [1.699, 2.822, 7.791], [9.465, 6.393, 8.586], [7.808, 2.2, 5.548], [0.206, 4.825, 14.603], [9.572, 8.048, 10.755], [3.26, 8.761, 6.116], [0.148, 5.688, 10.799], [5.09, 1.649, 5.284], [9.194, 1.832, 6.325], [2.907, 1.607, 9.896], [3.813, 8.817, 12.352], [9.324, 9.931, 8.478], [10.288, 4.238, 13.062], [3.969, 6.852, 8.982], [2.619, 8.9, 7.594], [6.53, 4.688, 8.3], [1.895, 8.45, 15.317], [6.637, 4.687, 11.232], [3.077, 2.262, 8.427], [6.088, 8.315, 7.246], [6.265, 6.781, 6.756], [9.594, 5.214, 11.922], [2.963, 1.875, 12.508], [3.602, 1.123, 5.769], [5.991, 4.633, 12.678], [8.343, 5.433, 6.456], [1.749, 6.509, 7.957], [0.399, 8.41, 13.096], [1.202, 6.096, 14.28], [5.746, 3.326, 8.677], [9.052, 0.897, 9.199], [5.257, 7.312, 9.898], [5.972, 8.356, 8.879], [3.092, 10.142, 5.266], [4.138, 3.494, 8.527], [6.827, 2.788, 21.14], [0.23, 7.94, 22.71], [0.279, 9.691, 24.665], [1.503, 9.782, 21.122], [1.645, 9.689, 23.19], [1.66, 8.213, 18.949], [9.548, 9.407, 20.174], [6.894, 2.683, 23.209], [0.559, 7.961, 20.544], [5.483, 0.938, 22.72], [0.993, 2.447, 17.119], [1.437, 2.533, 21.077], [9.486, 4.434, 24.301], [9.48, 6.656, 20.529], [8.338, 9.687, 24.73], [0.069, 4.496, 20.409], [7.605, 0.9, 18.98], [8.005, 4.432, 22.922], [9.356, 5.063, 15.415], [6.894, 6.184, 23.208], [3.081, 9.688, 24.725], [8.34, 6.187, 24.73], [1.645, 2.688, 23.188], [4.752, 5.466, 16.211], [7.89, 7.826, 20.451], [4.28, 0.89, 19.781], [5.194, 5.485, 18.795], [6.897, 9.685, 23.204], [9.493, 2.268, 17.172], [1.32, 0.914, 16.003], [5.524, 2.683, 24.681], [5.478, 4.432, 22.722], [1.644, 6.19, 23.19], [2.76, 7.94, 22.906], [1.426, 6.083, 20.987], [8.008, 7.935, 22.917], [9.484, 7.936, 24.3], [5.692, 4.446, 20.536], [9.517, 2.55, 20.241], [5.48, 7.928, 22.722], [8.338, 2.682, 24.734], [9.486, 0.936, 24.299], [5.525, 6.181, 24.681], [6.207, 1.027, 20.354], [0.228, 4.438, 22.709], [8.193, 2.807, 18.62], [7.278, 4.119, 17.093], [10.217, 6.987, 17.241], [0.281, 2.689, 24.666], [5.187, 3.727, 17.218], [3.858, 3.846, 20.476], [4.227, 4.437, 24.303], [5.523, 9.685, 24.671], [2.875, 2.427, 19.615], [7.454, 7.322, 18.594], [2.762, 0.937, 22.904], [1.178, 1.12, 18.842], [4.227, 7.936, 24.303], [6.712, 6.235, 21.064], [6.727, 9.596, 20.978], [0.111, 0.838, 20.578], [2.758, 4.441, 22.906], [0.28, 6.187, 24.667], [8.671, 5.873, 17.247], [0.233, 0.943, 22.708], [4.228, 0.936, 24.301], [3.247, 2.834, 17.6], [1.227, 3.933, 18.853], [8.011, 0.935, 22.914], [5.744, 6.849, 17.432], [3.082, 2.688, 24.717], [3.081, 6.19, 24.722], [2.178, 6.234, 17.492], [0.322, 0.869, 12.582], [1.113, 3.741, 15.391], [4.551, 8.335, 17.564], [6.017, 2.966, 18.947], [10.103, 9.549, 17.056], [6.489, 7.391, 13.762], [3.744, 10.4, 15.988], [7.283, 6.898, 16.119], [3.676, 3.942, 13.878], [5.263, 2.628, 15.574], [3.981, 8.713, 20.302], [9.082, 4.697, 18.927], [6.12, 6.035, 10.456], [5.171, 0.983, 11.109], [7.696, 2.898, 14.684]]}, "structure_after_r2SCAN": {"cell_angstrom": [10.5, 10.5, 30.0], "elements": "O Si Si O O Si Si O O Si O O O O O O Si Si O O O O O Si O O O O O Si O O Si Si Si O O O O O Si O Si O O Si O Si O O O O O O Si Si Si O Si O Si O O O O O Si Si Si O O O O O O O Hf O O Hf Hf O Hf O Hf O O Hf O O O Hf O O Hf O Hf O O Hf O O O O Hf O O O Hf Hf O O O Hf O Hf O Hf O O O Hf O Hf O Hf O O O Hf O O Hf O O Hf O Hf O O O Hf O O Ra Ra O O O Ra Ra Ra O Ra O Ra O O O Ra", "tags": "0111011010010010000011001111000001011000110100110100011000110100110110001221211212112121121222211112112222122112222121112112211212111221221121221111111111111111", "positions_angstrom": [[3.617, 1.126, 7.4], [10.456, 7.06, 9.792], [6.689, 1.544, 11.037], [7.458, 0.892, 9.79], [2.63, 7.328, 5.573], [9.337, 8.284, 12.177], [3.516, 1.117, 11.317], [6.095, 4.151, 5.81], [8.236, 9.264, 12.694], [1.507, 3.139, 6.196], [9.418, 0.23, 6.027], [1.424, 7.879, 9.794], [2.141, 4.634, 5.957], [0.182, 6.115, 6.019], [6.214, 3.243, 10.293], [10.441, 2.784, 5.864], [6.279, 2.517, 6.0], [1.749, 6.162, 6.349], [7.219, 9.412, 6.878], [8.988, 1.961, 7.95], [2.675, 7.722, 12.844], [2.969, 10.069, 11.484], [2.459, 2.173, 5.299], [8.832, 9.543, 6.98], [8.218, 4.66, 11.175], [4.56, 9.412, 13.552], [8.983, 6.704, 12.617], [4.693, 8.098, 11.229], [9.32, 8.074, 6.583], [2.61, 7.685, 8.669], [4.846, 8.746, 6.34], [6.202, 2.205, 7.599], [6.778, 5.261, 6.8], [1.377, 7.931, 13.847], [9.443, 6.507, 6.955], [10.066, 1.228, 10.332], [7.512, 1.897, 12.305], [1.699, 2.822, 7.791], [9.465, 6.393, 8.586], [7.808, 2.2, 5.548], [-0.103, 5.14, 14.556], [9.507, 8.12, 10.57], [3.26, 8.761, 6.116], [0.143, 5.757, 10.795], [5.09, 1.649, 5.284], [9.194, 1.832, 6.325], [2.922, 1.634, 9.886], [3.715, 8.891, 12.324], [9.324, 9.931, 8.478], [10.125, 4.397, 13.055], [3.969, 6.852, 8.982], [2.619, 8.9, 7.594], [6.53, 4.688, 8.3], [1.633, 8.762, 15.16], [6.6, 4.704, 11.199], [3.077, 2.262, 8.427], [6.088, 8.315, 7.246], [6.265, 6.781, 6.756], [9.505, 5.348, 11.868], [2.935, 1.99, 12.51], [3.602, 1.123, 5.769], [5.934, 4.643, 12.628], [8.343, 5.433, 6.456], [1.749, 6.509, 7.957], [0.27, 8.66, 12.878], [0.881, 6.4, 14.189], [5.746, 3.326, 8.677], [9.033, 0.891, 9.211], [5.227, 7.342, 9.909], [5.972, 8.356, 8.879], [3.092, 10.142, 5.266], [4.138, 3.494, 8.527], [6.367, 3.093, 20.935], [-0.244, 8.261, 22.49], [-0.195, 10.012, 24.445], [1.057, 10.094, 20.913], [1.17, 10.01, 22.97], [1.157, 8.529, 18.718], [9.107, 9.727, 19.953], [6.419, 3.004, 22.989], [0.111, 8.276, 20.333], [5.008, 1.259, 22.5], [0.618, 2.748, 16.93], [0.98, 2.844, 20.872], [9.011, 4.755, 24.081], [9.026, 6.984, 20.326], [7.863, 10.008, 24.51], [-0.362, 4.779, 20.186], [7.126, 1.219, 18.709], [7.531, 4.754, 22.702], [8.956, 5.322, 15.213], [6.419, 6.505, 22.988], [2.606, 10.009, 24.504], [7.865, 6.508, 24.51], [1.17, 3.01, 22.967], [4.329, 5.749, 15.964], [7.437, 8.136, 20.229], [3.841, 1.178, 19.584], [4.712, 5.8, 18.583], [6.422, 10.006, 22.984], [9.098, 2.587, 16.94], [0.966, 1.305, 15.707], [5.049, 3.004, 24.461], [5.004, 4.753, 22.502], [1.169, 6.511, 22.97], [2.285, 8.261, 22.686], [0.982, 6.408, 20.768], [7.534, 8.256, 22.697], [9.009, 8.257, 24.08], [5.241, 4.754, 20.3], [9.066, 2.828, 20.021], [5.005, 8.25, 22.502], [7.864, 3.004, 24.514], [9.011, 1.257, 24.079], [5.05, 6.502, 24.461], [5.762, 1.346, 20.116], [-0.246, 4.759, 22.489], [7.78, 3.116, 18.375], [6.85, 4.421, 16.889], [9.834, 7.19, 17.0], [-0.194, 3.01, 24.446], [4.746, 4.022, 17.001], [3.426, 4.118, 20.314], [3.752, 4.758, 24.082], [5.049, 10.006, 24.451], [2.459, 2.702, 19.435], [7.016, 7.564, 18.407], [2.288, 1.258, 22.684], [0.763, 1.432, 18.646], [3.753, 8.257, 24.082], [6.246, 6.558, 20.856], [6.274, 9.918, 20.76], [-0.335, 1.129, 20.354], [2.284, 4.762, 22.686], [-0.195, 6.508, 24.447], [8.248, 6.179, 17.044], [-0.241, 1.264, 22.488], [3.754, 1.257, 24.081], [2.837, 3.145, 17.453], [0.793, 4.237, 18.664], [7.536, 1.256, 22.694], [5.324, 7.144, 17.205], [2.607, 3.009, 24.497], [2.607, 6.511, 24.502], [1.839, 6.474, 17.335], [0.108, 1.108, 12.711], [0.86, 4.198, 15.434], [4.181, 8.643, 17.391], [5.586, 3.288, 18.739], [10.016, 9.766, 16.97], [6.433, 7.49, 13.519], [3.505, 10.752, 15.739], [6.889, 7.236, 15.939], [3.358, 4.328, 13.67], [4.858, 2.876, 15.425], [3.559, 8.958, 20.102], [8.636, 4.994, 18.75], [6.083, 6.07, 10.445], [5.156, 1.038, 11.153], [7.37, 3.081, 14.606]]}, "run_times": ["melt and quench of 2 cells with the learned potential PET-MAD, 64 runs (160 atoms): 1,939 to 7,159 s each on 4 vCPUs (AMD EPYC, Intel Xeon).", "r²SCAN relaxation, 127 runs (160 atoms): 325 to 2,593 s each on 16 vCPUs (AMD EPYC, Intel Xeon).", "HSE06 single point, 4 runs (160 atoms): 514 to 801 s each on 16 vCPUs (AMD EPYC, Intel Xeon)."]}